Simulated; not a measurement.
{"formula": "Ti4TaMo", "space_group": "C2/m", "property": "altermagnetism and spin splitting", "method": {"name": "r²SCAN", "program": "dft", "known_error": "Its classing of a given order agreed with a second analysis for all 137 antiferromagnets in our tests, so it is as sure as the calculated order and structure."}, "notes": ["The values leave out spin–orbit coupling."], "caution": "The crystal's structure or ground state is in some doubt; see the notes after the results.", "structure": {"cell": {"a": 9.658, "b": 4.556, "c": 5.59, "beta": 124.65}, "sites": [["Ti", "4i", 0.3065, 0, 0.6599], ["Ti", "4i", 0.3465, 0, 0.188], ["Ta", "2a", 0, 0, 0], ["Mo", "2c", 0, 0, 0.5]], "relaxed_in": "r²SCAN", "starting_structure": "a calculated one from the Alexandria database"}, "values": {"is_altermagnet": false, "largest_spin_moment_within_a_sphere_μB": 0.22}, "ground_state": {"method": "r²SCAN", "program": "dft", "energy_above_hull_meV_per_atom": 46, "magnetic_order": "antiferromagnetic", "kind_of_order_is_decided_in_this_method": false}, "notes_on_the_results": {"notes": ["In the calculated order, spins are parallel out to 2.75 Å, and opposed in all of the Ta–Ti1 pairs at 2.87 Å and in all of the Ti1–Ti2 pairs at 2.88 Å. An element's sites are numbered as they come in the structure. The real crystal's pattern can be another.", "It isn't an altermagnet, since a translation takes one spin's atoms to the other's, which makes the two spins' bands the same at every k-point. None of the orders that were searched is one.", "The remaining notes are on the crystal's structure and ground state.", "The magnetic order is undecided, since the lowest states are too close to rank with confidence. Only some starts reach its moments, and DFT often gives such a metal moments that the real one lacks, so this one's may not be real."]}}